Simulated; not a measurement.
{"formula": "SnF2", "space_group": "P2_12_12_1", "property": "surface energy and band edges", "of": {"face": "(1 0 1)", "termination": "Sn, with F at 0.25 Å beneath it as cut"}, "method": {"name": "r²SCAN on a slab, with HSE06 for the band edges that are marked so", "program": "dft", "known_error": "In our tests on ten faces, ionisation energies were on average 0.4 eV off in HSE06 and 0.8 in r²SCAN, and up to 1.1 and 1.7 too low (MgO), and seven faces' affinities 0.3 and 0.4 eV off on average, and up to 0.9 and 1.2; the surface energy is untested."}, "notes": ["The cut breaks 3.9 Sn–F (2.31 Å) bonds per nm², for the two new faces together.", "The slab is bare and stoichiometric. A learned potential (PET-OMat) chose its cut and starting positions, from which r²SCAN relaxed it, with its middle held. A reconstruction may have been missed.", "The values leave out spin–orbit coupling.", "The remaining notes are on the crystal's structure and ground state.", "A real form can lie above another if it is made at high pressure or temperature. DFT can also misrank two forms, as r²SCAN puts rutile above anatase, and hcp Co above bcc.", "The gap of a halide in r²SCAN is typically 25 to 35% too narrow, by our tests."], "caution": "Some of these results are doubtful; see the notes after them.", "structure": {"cell": {"a": 4.943, "b": 5.164, "c": 8.584}, "sites": [["Sn", "4a", 0.2446, -0.0005, 0.3773], ["F", "4a", 0.0437, 0.6252, 0.4698], ["F", "4a", 0.1039, 0.2637, 0.7159]], "relaxed_in": "r²SCAN", "starting_structure": "a calculated one from the Materials Project", "slab": {"atoms": 60, "thickness_A": 21.4, "surface_cell": {"a": 5.16, "b": 9.91, "gamma": 90.0}}}, "values": {"surface_energy_J_per_m2": 0.12, "ionisation_energy_eV": 5.9, "electron_affinity_eV": 2.23, "ionisation_energy_hse06_eV": 6.18, "electron_affinity_hse06_eV": 1.97, "gap_at_face_eV": 3.66, "tensile_surface_stress_averaged_over_directions_N_per_m": 0.2, "outer_atoms_move_out_from_slab_middle_A": {"Sn": -0.2}}, "ground_state": {"method": "r²SCAN", "program": "dft", "energy_above_hull_meV_per_atom": 8, "magnetic_order": "none"}, "notes_on_the_results": {"notes": ["Relaxing forms new Sn–F bonds of 2.32 Å in place of severed ones.", "The face is weakly bound and r²SCAN lacks long-range dispersion forces, so its surface energy may be too low.", "The remaining notes are on the crystal's structure and ground state.", "The crystal lies 8 meV per atom above another structure of this formula, one from our own calculations in space group Pbcn."]}, "run_times": {"this_property": ["The learned potential PET-OMat, first guess at the structure, which DFT may not use (12 atoms): 10 s on 4 vCPUs (Intel Xeon).", "The learned potential PET-OMat, screening and relaxations of candidate slabs, 3 runs (at most 128 atoms): from 74 s (1 face) to 5.5 min (13 faces) on 16 vCPUs, summing to 8.1 min.", "r²SCAN relaxation in a fixed cell, 7 runs (cell with vacuum): from 37 s (24 atoms, 16 k-points, 11 steps) to 1.9 min (36 atoms, 8 k-points, 15 steps) on 16 vCPUs (AMD EPYC), summing to 7.4 min.", "r²SCAN single point, 5 runs (cell with vacuum): from 22 s (36 atoms, 20 k-points) to 34 s (60 atoms, 12 k-points) on 16 vCPUs (AMD EPYC), summing to 2.2 min.", "r²SCAN single point, 7 runs: from 12 s (12 atoms, 60 k-points) to 51 s (36 atoms, 6 k-points, cell with vacuum) on 4 vCPUs (AMD EPYC), summing to 3.1 min.", "r²SCAN single point with band energies, 3 runs (cell with vacuum): from 50 s (36 atoms, 20 k-points, bands at 28 k-points) to 73 s (60 atoms, 12 k-points, bands at 18 k-points) on 16 vCPUs (AMD EPYC), summing to 3.0 min.", "r²SCAN single point with band energies, 2 runs (12 atoms, bands at 1 k-point): 8 s (24 k-points) and 9 s (32 k-points) on 4 vCPUs (AMD EPYC).", "HSE06 single point with band energies (12 atoms, 24 k-points, bands at 5 k-points): 23 s on 16 vCPUs (AMD EPYC).", "HSE06 single point, 2 runs (cell with vacuum): 2.2 min (24 atoms, 9 k-points) and 13 min (36 atoms, 6 k-points) on 16 vCPUs (AMD EPYC).", "Together these used 9.8 vCPU-hours.", "These runs were for 4 cuts of its faces together."]}}